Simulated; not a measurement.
{"formula": "Ca2Ru2Si2C", "space_group": "C2/m", "property": "electric field gradients and quadrupole couplings", "method": {"name": "r²SCAN", "program": "dft", "known_error": "In our tests on 74 crystals, 83 quadrupole couplings of various elements lay typically 10% from the measured ones, and within 25% four times in five, though small ones can be far off."}, "notes": ["The gradients are for atoms at rest. Vzz is the tensor's principal value of largest size. A coupling is the size of eQVzz/h, for the isotope's tabulated quadrupole moment Q (Stone, IAEA, INDC(NDS)-0833, 2021)."], "caution": "Some of these results are doubtful; see the notes after them.", "structure": {"cell": {"a": 10.929, "b": 4.084, "c": 7.118, "beta": 130.2}, "sites": [["Ca", "4i", 0.4322, 0, 0.163], ["Ru", "4i", 0.2017, 0, 0.3105], ["Si", "4i", 0.1549, 0, 0.5961], ["C", "2a", 0, 0, 0]], "relaxed_in": "r²SCAN", "starting_structure": "a calculated one from the Alexandria database"}, "values": {"sites": {"Ca": {"Vzz_1e21_V_per_m2": -0.5, "asymmetry": 0.02, "Vzz_axis": "at 63° to its shortest bond (to C)", "isotope": "43Ca", "quadrupole_coupling_size_MHz": 0.49, "highest_NQR_line_MHz": 0.105}, "Ru": {"Vzz_1e21_V_per_m2": 1.59, "asymmetry": 0.77, "isotope": "101Ru", "quadrupole_coupling_size_MHz": 17.7, "highest_NQR_line_MHz": 4.85}, "Si": {"Vzz_1e21_V_per_m2": 3.47, "asymmetry": 0.77}, "C": {"Vzz_1e21_V_per_m2": -3.43, "asymmetry": 0.51}}}, "ground_state": {"method": "r²SCAN", "program": "dft", "energy_above_hull_meV_per_atom": 24, "magnetic_order": "none"}, "notes_on_the_results": {"notes": ["At Ru, Si and C, a coarser mesh of k-points may change the gradient by up to a quarter, or by 0.04 × 10²¹ V/m² where it is small."]}, "run_times": {"this_property": ["r²SCAN single point with electric field gradients, 2 runs (7 atoms): 12 s (1,728 k-points) and 23 s (3,200 k-points) on 16 vCPUs (AMD EPYC)."]}}